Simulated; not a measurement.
{"title": "Later ligand exchange, on hydroxylated α-Al₂O₃(0001), with 15.3 bridging OH per nm²: first ZrCl₄ binds at O–H and loses Cl as HCl; and in this step the grafted group loses Cl as HCl to another O–H", "sort": "later ligand exchange", "process": "Steps of this sort occur in a precursor's half-cycle of atomic layer deposition. These molecules and this surface are one of many combinations that were calculated for comparison, and need not be a working process.", "equation": "O–H* + O–ZrCl₃* → (O)₂ZrCl₂* + HCl", "notation": "A star marks what is bound to the surface. The atoms before a grafted atom count the surface's hydrogens that its ligands have taken, and it may be bonded to more.", "surface": "hydroxylated α-Al₂O₃(0001), with 15.3 bridging OH per nm², carrying the product of O–H* + ZrCl₄ → O–ZrCl₃* + HCl. Its Zr atom is bonded to one O and two OH of the face's own", "molecules": ["ZrCl₄, zirconium tetrachloride", "HCl, hydrogen chloride"], "series": [{"series": "on several surfaces: first ZrCl₄ binds at X–H and loses Cl as HCl; and in this step the grafted group loses Cl as HCl to another X–H", "what_changes": "the surface", "here": "hydroxylated α-Al₂O₃(0001), with 15.3 bridging OH per nm²"}, {"series": "on hydroxylated α-Al₂O₃(0001), with 15.3 bridging OH per nm²: first MCl₄ binds at O–H and loses Cl as HCl; and in this step the grafted group loses Cl as HCl to another O–H", "what_changes": "the central atom M", "here": "Zr"}, {"series": "on hydroxylated α-Al₂O₃(0001), with 15.3 bridging OH per nm²: first ZrL₄ binds at O–H and loses L as HL; and in this step the grafted group loses L as HL to another O–H", "what_changes": "the ligand L", "here": "Cl"}, {"series": "on hydroxylated α-Al₂O₃(0001), with 15.3 bridging OH per nm²: ZrCl₄ loses one Cl after another, the first as it arrives from the gas", "what_changes": "the number of ligands already lost", "here": 1}], "method": {"slab": "The slab was cut from the bulk crystal, with 4 Al–O₃–Al layers, of which the lowest is held. Each outer Al was replaced by three H. Its back is bare and relaxed. The cell has r²SCAN+rVV10's own lattice constants. For this record DFT relaxed all but the 35 held atoms of the slab's 157 (Al₄₉ZrH₂₀O₈₄Cl₃), in a periodic cell of 12.58 by 12.58 Å at 120° (1.37 nm²) that is 22.5 Å high.", "dft": "Plane-wave PAW DFT in our DFT code, with a cutoff of 540 eV (around which the plane waves fade out), the Γ point alone, Gaussian smearing of 0.01 eV and a dipole correction. Each gas is one molecule in a box, at the same cutoff. Structures were converged on r²SCAN+rVV10's own forces, to 0.03 eV/Å unless a doubt says otherwise, by our optimiser, in which a learned potential only chooses the next point. Each energy is then a single point with a search for lower electronic states, magnetic ones included. The values in HSE06-D3(BJ), rev-vdW-DF2, RPBE and ωB97M-V are such single points on r²SCAN+rVV10's structures, and not those methods' own minima or saddles. RPBE has no dispersion term, so can put a state that dispersion binds, as it does a large adsorbed molecule, far too high.", "search": "Paths were searched with the potential PET-MAD (PET-MAD-S 1.6, learned from r²SCAN without spin), with D3(BJ) added. From 30 choices of reacting atoms it relaxed 197 poses with the bonds half made, tried to climb from 36 of them to saddles, and drove the bonds from 20 other starts, and found 6 paths, repeats included. The choices were of these sorts: at an OH bonded to two Al and one Zr, with that group's own hydrogen; at an OH bonded to two Al, with that group's own hydrogen; at an OH bonded to two Al and one Zr, with the proton of a neighbour, an OH bonded to two Al; at an OH bonded to two Al and one Zr, with the proton of a neighbour, an OH bonded to two Al and one Zr; at an OH bonded to two Al, with the proton of a neighbour, an OH bonded to two Al. A second learned potential made 146 further searches for saddles. The path that is given began as the second potential's proposal. 6 of the lowest paths were then tried in DFT. The record gives one that runs downhill from the gas if there is one, and otherwise the lowest, preferring those without side reactions. Each saddle has a negative curvature in DFT, and was followed down on both sides. A lower path, or another reaction altogether, may exist. For the product, DFT also began from a like step's form, with this step's elements put in and relaxed on a learned potential.", "zero_point_terms": "They are harmonic, from the vibrations of 13 atoms at and around the reacting bonds, with all the others held. Each is for r²SCAN+rVV10's own states, and needn't suit a method whose value is between others. "}, "known_errors": ["This sort of step missed our check against measurements. Against 4 measured apparent activation energies, of silanes with silica's OH and of water with Al–CH₃, with zero-point terms added, r²SCAN+rVV10 was off by 0.27 eV on average (31% of their mean size), and too low in 2. On the same structures the error was 0.26 eV (30%) in HSE06-D3(BJ), 0.28 eV (33%) in rev-vdW-DF2, 0.48 eV (56%) in RPBE. Of 5 differences over 0.3 eV between those cases, r²SCAN+rVV10 had the right sign in 3, and was off by 0.45 eV (55%) on average. One reference was measured in supercritical CO₂, and one is our slope through two measured rates. No barrier of a metal precursor, or on a nitride, was checked. As a rough test of energies, one molecule's ligand exchanges in r²SCAN+rVV10 released this share of a whole cycle's measured heat, which includes the film's condensation: 72% for Al₂O₃.", "In 97 random steps of this kind, searched with one potential, a second search with twice the tries found a path more than 0.1 eV lower, or one with no barrier, in 16, where barriers averaged 0.9 eV. Three slower ones hadn't ended, and neither search can find a mechanism that wasn't among its routes.", "On our structures, mostly of non-metals, VASP's single points repeated 133 of r²SCAN+rVV10's barriers to 0.008 eV on average (1% of their mean size), and 159 reaction energies to 0.012 eV (1%). A finer k-mesh moved such values by under 0.01 eV on average (under 1%), and by 0.17 eV at most.", "Energies are electronic ones, extrapolated to no smearing, with no zero-point, thermal or entropy terms and no spin–orbit coupling. They hold for this slab and coverage, and the slab's size wasn't varied for this case."], "doubts": ["Some of these results are doubtful; see the notes after them."], "reacting_bonds": {"site_and_mechanism": "at an OH bonded to two Al, with that group's own hydrogen", "bonds_to_form": ["H134–Cl156", "Zr154–O113"], "bonds_to_break": ["O113–H134"], "bonds_free_to_break_or_stay": ["Zr154–Cl156"]}, "outcome": "One saddle was found on the path. The path's largest rise is from the surface before the step to the products apart.", "values": [{"quantity": "barrier, for a part of the step", "definition": "The energy of the saddle less that of the surface before the step.", "eV": {"r²SCAN+rVV10": 1.62, "HSE06-D3(BJ)": 1.65, "rev-vdW-DF2": 1.52, "RPBE": 1.48, "ωB97M-V": 1.71}, "agreement": "The slab's 4 methods with dispersion span 0.19 eV, or 12% of r²SCAN+rVV10's value.", "zero_point_term_to_add_eV": {"r²SCAN+rVV10": -0.13}}, {"quantity": "reverse barrier, for a part of the step, with further reactions", "definition": "The energy of the saddle less that of intermediate 1. It isn't that of the equation as written, since other bonds have changed too (in intermediate 1, O127–H134 formed).", "eV": {"r²SCAN+rVV10": 0.65, "HSE06-D3(BJ)": 0.68, "rev-vdW-DF2": 0.62, "RPBE": 0.53, "ωB97M-V": 0.7}, "agreement": "The slab's 4 methods with dispersion span 0.08 eV, or 12% of r²SCAN+rVV10's value.", "zero_point_term_to_add_eV": {"r²SCAN+rVV10": -0.16}}, {"quantity": "largest rise", "definition": "Each method's own largest rise from one state to a later one, between the reactants and the products, among the states that it calculated. In r²SCAN+rVV10 it's from the surface before the step to the products apart.", "eV": {"r²SCAN+rVV10": 2.04, "HSE06-D3(BJ)": 2.02, "rev-vdW-DF2": 1.87, "RPBE": 1.48, "ωB97M-V": 2.04}, "agreement": "The slab's 4 methods with dispersion span 0.17 eV, or 8% of r²SCAN+rVV10's value.", "zero_point_term_to_add_eV": {"r²SCAN+rVV10": -0.16}}, {"quantity": "reaction energy", "definition": "The energy of the products apart less that of the surface before the step. It's negative where the step releases energy. The surface after was relaxed from this path's end, and may not be in its lowest form.", "eV": {"r²SCAN+rVV10": 2.04, "HSE06-D3(BJ)": 2.02, "rev-vdW-DF2": 1.87, "RPBE": 1.3, "ωB97M-V": 2.04}, "agreement": "The slab's 4 methods with dispersion agree on the sign, and span 0.17 eV, or 8% of r²SCAN+rVV10's value. RPBE, without dispersion, has the same sign as r²SCAN+rVV10.", "zero_point_term_to_add_eV": {"r²SCAN+rVV10": -0.16}}, {"quantity": "reaction energy to the lowest product found", "definition": "The same equation's energy, to the lowest product found, which DFT relaxed from a form that this or a like step had reached. This case's series take this value. In it O113 is bonded to Al109, Al99 and Zr154; O132 is bonded to H147, Al106, Al104 and Zr154; Zr154 is bonded to O121, O113, O132, Cl156, Cl155 and O128.", "eV": {"r²SCAN+rVV10": 1.43, "HSE06-D3(BJ)": 1.42, "rev-vdW-DF2": 1.32, "RPBE": 0.86, "ωB97M-V": 1.43}, "agreement": "The slab's 4 methods with dispersion agree on the sign, and span 0.11 eV, or 8% of r²SCAN+rVV10's value. RPBE, without dispersion, has the same sign as r²SCAN+rVV10."}, {"quantity": "reaction energy before anything leaves, with further reactions", "definition": "The energy of the path's end less that of the surface before the step. It isn't that of the equation as written, since other bonds have changed too (in the path's end, O127–H134 formed, and H134–Cl156 parted).", "eV": {"r²SCAN+rVV10": 1.24, "HSE06-D3(BJ)": 1.21, "rev-vdW-DF2": 1.13, "RPBE": 1.08, "ωB97M-V": 1.38}, "agreement": "The slab's 4 methods with dispersion agree on the sign, and span 0.25 eV, or 20% of r²SCAN+rVV10's value. RPBE, without dispersion, has the same sign as r²SCAN+rVV10.", "zero_point_term_to_add_eV": {"r²SCAN+rVV10": -0.06}}, {"quantity": "desorption energy of what leaves, with further reactions", "definition": "The energy of the products apart less that of the path's end. It includes the surface's relaxation afterwards, and no barrier to it was searched for. It isn't that of the equation as written, since other bonds have changed too (in the path's end, O127–H134 formed, and H134–Cl156 parted).", "eV": {"r²SCAN+rVV10": 0.79, "HSE06-D3(BJ)": 0.81, "rev-vdW-DF2": 0.73, "RPBE": 0.21, "ωB97M-V": 0.66}, "agreement": "The slab's 4 methods with dispersion agree on the sign, and span 0.15 eV, or 19% of r²SCAN+rVV10's value. RPBE, without dispersion, has the same sign as r²SCAN+rVV10.", "zero_point_term_to_add_eV": {"r²SCAN+rVV10": -0.09}}], "notes": ["Where two minima follow each other on the path, the saddle between them wasn't located. They can differ in conformation or in bonding.", "No rate is given, since the barrier or the vibrations that were calculated don't support one."], "states": {"about": "All of these are r²SCAN+rVV10's, unless a key names another method. An atom's number is its place in the cell, and a bonded neighbour is any atom within about 1.3 times the sum of the covalent radii, which at a saddle can be a mere contact. Energies count from the surface before the step, with any arriving gas far away. An imaginary wavenumber is from DFT's curvature along a direction that the optimiser's model gave, so its size is a lower limit. Stiff vibrations are the harmonic ones above 1300 cm⁻¹, of the atoms around the reacting bonds alone. A slab's gap and edges are those of the whole thin slab at its k-points, surface states and underside included, so they aren't the material's own. Where a molecule has no bound empty level, its LUMO is a state of its box. The dipole is the whole cell's, and is positive where its positive end is on top.", "in_order": [{"state": "the surface before the step", "is": "a minimum", "energy_eV": 0.0, "lengths_Å": {"H134–Cl156": 2.37, "Zr154–O113": 3.53, "O113–H134": 0.96, "Zr154–Cl156": 2.42}, "stiff_vibrations_per_cm": [3412, 3443, 3771], "bonded_neighbours_Å": {"O113": "H134 0.96, Al109 1.80, Al99 1.92", "H134": "O113 0.96", "Zr154": "O121 1.98, O128 2.23, O114 2.29, Cl156 2.42, Cl157 2.44, Cl155 2.46", "Cl156": "Zr154 2.42"}, "bader_charges_e": {"O113": -1.47, "H134": 0.59, "Zr154": 2.56, "Cl156": -0.68}, "gap_eV": {"r²SCAN+rVV10": 4.28, "HSE06-D3(BJ)": 5.44}, "band_edges_from_the_vacuum_eV": {"r²SCAN+rVV10": {"highest_filled": -7.1, "lowest_empty": -2.81}, "HSE06-D3(BJ)": {"highest_filled": -7.87, "lowest_empty": -2.44}}, "dipole_e_Å": -0.32}, {"state": "the path's start", "is": "a minimum", "energy_eV": 0.0, "lengths_Å": {"H134–Cl156": 2.4, "Zr154–O113": 3.52, "O113–H134": 0.96, "Zr154–Cl156": 2.41}}, {"state": "the saddle", "is": "a saddle", "energy_eV": 1.62, "lengths_Å": {"H134–Cl156": 1.35, "Zr154–O113": 2.02, "O113–H134": 1.73, "Zr154–Cl156": 2.97}, "angles_deg": {"O113–H134–Cl156": 137, "Zr154–Cl156–H134": 63, "H134–O113–Zr154": 90, "Cl156–Zr154–O113": 67}, "imaginary_wavenumber_per_cm": 416, "stiff_vibrations_per_cm": [2170, 3544, 3666], "bonded_neighbours_Å": {"O113": "Al109 1.85, Al99 2.09, Zr154 2.02", "H134": "Cl156 1.35", "Zr154": "O121 1.94, O113 2.02, O128 2.26, Cl155 2.43, Cl157 2.44, Cl156 2.97", "Cl156": "H134 1.35, Zr154 2.97"}, "bader_charges_e": {"O113": -1.47, "H134": 0.43, "Zr154": 2.54, "Cl156": -0.46}, "gap_eV": {"r²SCAN+rVV10": 4.65, "HSE06-D3(BJ)": 5.81}, "dipole_e_Å": -0.26, "other_bonds_since_the_reactants": "O114–Zr154 parted"}, {"state": "intermediate 1", "is": "a minimum", "energy_eV": 0.97, "lengths_Å": {"H134–Cl156": 2.24, "Zr154–O113": 2.02, "O113–H134": 2.45, "Zr154–Cl156": 2.64}, "stiff_vibrations_per_cm": [3124, 3618, 3689], "bonded_neighbours_Å": {"O113": "Al109 1.80, Al99 1.91, Zr154 2.02", "H134": "O127 0.99", "Zr154": "O113 2.02, O121 2.03, O128 2.33, Cl155 2.43, Cl157 2.46, Cl156 2.64", "Cl156": "Zr154 2.64"}, "bader_charges_e": {"O113": -1.52, "H134": 0.64, "Zr154": 2.55, "Cl156": -0.72}, "gap_eV": {"r²SCAN+rVV10": 4.92, "HSE06-D3(BJ)": 5.92}, "dipole_e_Å": -0.65, "other_bonds_since_the_reactants": "O127–H134 formed, and O114–Zr154 parted"}, {"state": "the path's end", "is": "a minimum", "energy_eV": 1.24, "lengths_Å": {"H134–Cl156": 1.69, "Zr154–O113": 1.95, "O113–H134": 2.79, "Zr154–Cl156": 4.54}, "stiff_vibrations_per_cm": [1302, 1666, 3551, 3662], "bonded_neighbours_Å": {"O113": "Al109 1.86, Al99 2.02, Zr154 1.95", "H134": "O127 1.10, Cl156 1.69", "Zr154": "O113 1.95, O121 1.97, O128 2.27, Cl157 2.41, Cl155 2.44", "Cl156": "H134 1.69"}, "bader_charges_e": {"O113": -1.46, "H134": 0.59, "Zr154": 2.54, "Cl156": -0.72}, "gap_eV": {"r²SCAN+rVV10": 4.65, "HSE06-D3(BJ)": 5.64}, "dipole_e_Å": -0.7, "other_bonds_since_the_reactants": "O127–H134 formed, and O114–Zr154 parted"}, {"state": "the surface after the step", "is": "a minimum", "lengths_Å": {"Zr154–O113": 1.93}, "stiff_vibrations_per_cm": [3524, 3664], "bonded_neighbours_Å": {"O113": "Al109 1.87, Al99 2.07, Zr154 1.93", "Zr154": "O113 1.93, O121 1.96, O128 2.23, Cl157 2.42, Cl155 2.45"}, "bader_charges_e": {"O113": -1.44, "Zr154": 2.54}, "gap_eV": {"r²SCAN+rVV10": 4.71, "HSE06-D3(BJ)": 5.85}, "band_edges_from_the_vacuum_eV": {"r²SCAN+rVV10": {"highest_filled": -6.9, "lowest_empty": -2.19}, "HSE06-D3(BJ)": {"highest_filled": -7.66, "lowest_empty": -1.81}}, "dipole_e_Å": -0.17, "other_bonds_since_the_reactants": "O114–Zr154 parted"}, {"state": "the leaving gas", "is": "a molecule of HCl", "lengths_Å": {"H134–Cl156": 1.28}, "stiff_vibrations_per_cm": [2970], "bonded_neighbours_Å": {"H134": "Cl156 1.28", "Cl156": "H134 1.28"}, "bader_charges_e": {"H134": 0.29, "Cl156": -0.29}, "homo_lumo_gap_eV": {"r²SCAN+rVV10": 7.77, "HSE06-D3(BJ)": 8.29}}]}, "structures": {"about": "Positions in Å of the reacting groups and the atoms that hold them, with the vacuum along +z. The slab is periodic in its plane, so two bonded atoms may be printed a cell apart. The minima and saddles are r²SCAN+rVV10's.", "the path's start": "Al99 2.70 0.50 11.40; Al109 3.58 3.11 11.70; O113 2.42 2.02 12.56; O114 1.55 6.68 12.65; O121 0.68 4.34 12.64; O127 4.07 -0.03 12.62; O128 3.16 4.69 12.64; H134 2.59 1.86 13.49; Zr154 1.63 5.02 14.23; Cl155 3.48 6.22 15.35; Cl156 1.84 2.97 15.49; Cl157 -0.23 6.03 15.43", "the saddle": "Al99 2.69 0.52 11.41; Al109 3.62 3.10 11.67; O113 2.49 2.12 12.75; O114 1.57 6.64 12.58; O121 0.66 4.25 12.60; O127 4.07 0.01 12.61; O128 3.15 4.61 12.61; H134 3.06 1.20 14.09; Zr154 1.77 3.52 14.02; Cl155 3.18 4.72 15.58; Cl156 2.82 1.12 15.41; Cl157 -0.19 3.24 15.45", "the path's end": "Al99 2.65 0.54 11.38; Al109 3.63 3.09 11.65; O113 2.49 2.06 12.69; O114 1.58 6.64 12.59; O121 0.66 4.24 12.62; O127 4.15 0.02 12.64; O128 3.15 4.60 12.60; H134 3.83 -0.19 13.66; Zr154 1.81 3.38 13.96; Cl155 3.61 3.96 15.50; Cl156 3.23 -0.78 15.13; Cl157 0.05 2.82 15.51"}, "notes_on_the_results": {"doubts": ["By intermediate 1, O127–H134 formed too. The equation doesn't show that, and the energies include it.", "By the path's end, H134–Cl156 parted too. The equation doesn't show that, and the energies include it.", "This path's product lies 0.6 eV above the lowest that was found in r²SCAN+rVV10, so the rise to it is this path's alone, and the step's may be far lower."]}, "run_times": ["search for the lowest product with the learned potential PET-MAD and D3(BJ), 2 runs (157 to 159 atoms): 374 to 921 s each on 16 vCPUs (AMD EPYC, Intel Xeon).", "first guesses at the step's saddles with the learned potential PET-MAD and D3(BJ), 2 runs (157 to 159 atoms): 649 to 698 s each on 16 vCPUs (AMD EPYC).", "relaxations with a learned potential, and not DFT, 2 runs (155 to 157 atoms): 23 to 40 s each on one shared H100.", "checks of the proposed structures with the learned potential PET-MAD and D3(BJ), 3 runs (157 to 159 atoms): 36 to 163 s each on 8 vCPUs (AMD EPYC).", "r²SCAN+rVV10 relaxation in our DFT code, with the learned potential PET-MAD choosing the steps, 14 runs (154 to 157 atoms): 34 to 302 s each on 16 vCPUs (AMD EPYC, Intel Xeon, Intel Xeon 6975P-C).", "r²SCAN+rVV10 single point in our DFT code, with a search for lower electronic states, 19 runs (154 to 157 atoms): 46 to 353 s each on 16 vCPUs (AMD EPYC, AMD EPYC 9755, Intel Xeon).", "r²SCAN+rVV10 relaxation of a molecule in our DFT code, with the learned potential PET-MAD choosing the steps, 2 runs (2 to 5 atoms): 16 to 22 s each on 8 vCPUs (AMD EPYC, Intel Xeon).", "r²SCAN+rVV10 single point of a molecule in our DFT code, with a search for lower electronic states, 2 runs (2 to 5 atoms): 25 to 41 s each on 8 vCPUs (AMD EPYC, Intel Xeon).", "relaxations with the learned potential PET-MAD and D3(BJ), 2 runs (155 to 157 atoms): 90 to 267 s each on 16 vCPUs (AMD EPYC, Intel Xeon).", "search for the step's paths with the learned potential PET-MAD and D3(BJ) (157 atoms): 5,029 s on 16 vCPUs (AMD EPYC).", "searches for saddles and their ends with a learned potential, and not DFT, 3 runs (157 atoms): 26 to 209 s each on one shared H100.", "turning groups about their bonds, with no energies: 2 s on 4 vCPUs (AMD EPYC).", "r²SCAN+rVV10 search for saddles and their ends in our DFT code, with the learned potential PET-MAD choosing the steps (157 atoms): 7,060 s on 16 vCPUs (Intel Xeon).", "rev-vdW-DF2 single point in our DFT code, with a search for lower electronic states, 3 runs (155 to 157 atoms): 74 to 86 s each on 16 vCPUs (AMD EPYC, AMD EPYC 9755, Intel Xeon).", "RPBE single point in our DFT code, with a search for lower electronic states, 3 runs (155 to 157 atoms): 34 to 56 s each on 16 vCPUs (AMD EPYC, AMD EPYC 9755, Intel Xeon 6975P-C).", "HSE06-D3(BJ) single point in our DFT code, with a search for lower electronic states, 3 runs (155 to 157 atoms): 14 to 25 s each on one H100.", "ωB97M-V single point in our DFT code, with a search for lower electronic states, 3 runs (155 to 157 atoms): 21 to 26 s each on one H100.", "rev-vdW-DF2 single point of a molecule in our DFT code, with a search for lower electronic states (2 atoms): 24 s on 8 vCPUs (AMD EPYC).", "RPBE single point of a molecule in our DFT code, with a search for lower electronic states (2 atoms): 16 s on 8 vCPUs (AMD EPYC).", "HSE06-D3(BJ) single point of a molecule in our DFT code, with a search for lower electronic states (2 atoms): 18 s on 8 vCPUs (AMD EPYC).", "ωB97M-V single point of a molecule in our DFT code, with a search for lower electronic states (2 atoms): 53 s on 8 vCPUs (AMD EPYC).", "rev-vdW-DF2 single points on 3 structures in our DFT code, with a search for lower electronic states (157 atoms): 123 s on 16 vCPUs (AMD EPYC).", "RPBE single points on 3 structures in our DFT code, with a search for lower electronic states (157 atoms): 60 s on 16 vCPUs (AMD EPYC).", "HSE06-D3(BJ) single points on 3 structures in our DFT code, with a search for lower electronic states (157 atoms): 46 s on one H100.", "ωB97M-V single points on 3 structures in our DFT code, with a search for lower electronic states (157 atoms): 80 s on one H100.", "r²SCAN+rVV10 force constants by finite differences in our DFT code, 5 runs (155 to 157 atoms): 537 to 1,265 s each on 16 vCPUs (AMD EPYC, Intel Xeon).", "r²SCAN+rVV10 force constants by finite differences in our DFT code (2 atoms): 33 s on 8 vCPUs (AMD EPYC)."]}